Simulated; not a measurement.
{"formula": "Cs3OCl", "space_group": "Pnma", "property": "large polarons", "method": {"name": "r²SCAN+rVV10, by Fröhlich's model and Feynman's solution of it, from the band masses, the Born charges and the vibrations at Γ, with the response to a field in r²SCAN", "program": "dft", "known_error": "In our tests on six simple semiconductors and halides, the electrons' coupling lay within 20% of the value that follows from measurements in five (listed by Devreese, arXiv:cond-mat/0004497) and was half of it in CuCl (whose measured phonon we took from memory), and holes, edges of d or f bands and compounds of Pb, Bi or Po weren't tested."}, "notes": ["Masses are in electron masses, at the polar phonons' energy from each band edge, and α is the Fröhlich coupling. The model leaves out short-range forces, which can trap a carrier whatever its α.", "Here k is in the reciprocal vectors of the cell that is given.", "The remaining notes are on the crystal's structure and ground state.", "The gap in r²SCAN+rVV10 is typically 20 to 30% too narrow, by our tests."], "caution": "The crystal's structure or ground state is in some doubt; see the notes after the results.", "values": {"electron_frohlich_coupling": 2.72, "electron_polaron_binding_meV": 83, "electron_polaron_mass_m_e": 0.67, "hole_frohlich_coupling": null, "hole_polaron_binding_meV": null, "hole_polaron_mass_m_e": null, "mean_longitudinal_polar_phonon_meV": 29}, "structure": {"cell": {"a": 9.389, "b": 4.379, "c": 16.178}, "sites": [["Cs", "4c", 0.0301, 0.25, 0.1006], ["Cs", "4c", 0.1714, 0.25, 0.5007], ["Cs", "4c", 0.2875, 0.25, 0.7894], ["O", "4c", 0.1639, 0.25, 0.9377], ["Cl", "4c", 0.4237, 0.25, 0.1708]], "relaxed_in": "r²SCAN+rVV10", "starting_structure": "a measured one from the Crystallography Open Database"}, "ground_state": {"method": "r²SCAN+rVV10", "program": "dft", "energy_above_hull_meV_per_atom": 0, "magnetic_order": "none"}, "notes_on_the_results": {"notes": ["ε∞ is 3.21 and ε₀ is 9.22, and 1/ε∞ − 1/ε₀, as a mean over directions, is 0.202. The longitudinal polar modes that screen most lie between 16 and 39 meV.", "Electrons, at Γ: the conductivity mass is 0.38, and α uses ⟨√m⟩² = 0.38. Summed over the polar modes, α is 2.72, and with a mean phonon of 29 meV the length √(ħ/2mω) is 18.6 Å. The polaron is bound by 83.1 meV, and its mass is 0.67.", "Holes, at the zone-boundary point k = (0.5, 0.5, 0.5): the conductivity mass is 8.1, and α uses ⟨√m⟩² = 8.8, over 4 bands. Summed over the polar modes, α is 13.13, and with a mean phonon of 29 meV the length √(ħ/2mω) is 3.9 Å. The polaron is bound by 614 meV, and its mass is 6200. With the band's anisotropy, the coupling adds to the polaron's mass, to first order, as α = 19.19 would in a round band. The bands' mixing, which is left out, would make the polaron heavier. By direction and band, the masses run from about 1.8 to 53 or more, so one mass stands for them only roughly. The polaron's binding and mass are unsure, since so strongly coupled a carrier may well trap itself and hop, which a large polaron's model doesn't describe. None of these numbers for the holes counts as a value, since in r²SCAN+rVV10 another valley at Γ, or a flat stretch of the band, lies within 0.05 eV of their edge, and the model leaves that out.", "Each band within 0.12 eV of an edge is calculated out to 0.4 Å⁻¹ from it, and interpolated smoothly between the calculated directions. The conductivity mass is from the carriers' mean squared speed in those bands, by Boltzmann's weights. Their kT is set to two fifths of the phonons' energy, so that a parabolic band's current would be carried at that energy.", "For the coupling and the range of masses, a band is taken as a parabola in each direction, which understates α and the polaron's mass where it flattens further out. Where it doesn't reach the phonons' energy, the parabola is fitted where it comes nearest to that, and is rough. In the coupling, a split-off band counts by its Boltzmann factor at 300 K, or is left out if it's over 0.04 eV away and flat in some direction. A polaron's mass is the conductivity mass times the factor that Feynman's whole solution gives for the ellipsoid that best fits its band.", "The remaining notes are on the crystal's structure and ground state.", "Learned potentials relaxed some other structures of this formula and put them higher, and DFT didn't calculate them, so one may still be lower."]}, "run_times": {"this_property": ["r²SCAN+rVV10 finite-difference Γ-point phonons with their ground state (20 atoms, 30 k-points): 2.0 min on 16 vCPUs (AMD EPYC).", "r²SCAN DFPT permittivity and Born charges with their ground state (20 atoms, 30 k-points, further k-points of its own for the field's response): 36 s on 16 vCPUs (AMD EPYC).", "r²SCAN+rVV10 single point with band energies, 2 runs (20 atoms, 16 k-points, bands at 56 k-points): 19 to 28 s each on 16 vCPUs.", "r²SCAN+rVV10 single point with band energies, 2 runs (20 atoms, 16 k-points, bands at 4 k-points): 15 to 16 s each on 4 vCPUs (AMD EPYC).", "Together these used 57 vCPU-minutes."]}}